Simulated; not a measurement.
{"formula": "RbBi2", "space_group": "Fd-3m", "property": "relaxed structure and ground state", "method": {"name": "vdW-DF-cx", "program": "VASP 6.6.1", "in_general": "The crystal is relaxed with density functional theory in VASP, a plane-wave PAW code, using vdW-DF-cx, a nonlocal van der Waals functional, with spin. DFT starts from a learned potential's guess (PET-MAD or PET-OMat) where that lies near the starting structure, and from the starting structure too where the guess goes far. A few collinear magnetic orders are tried wherever a moment survives, and the relaxation keeps the starting symmetry unless such an order lowers it. All this is at 0 K, for perfectly ordered crystals, without zero-point energy, spin–orbit coupling or a Hubbard U. VASP gives the energies, forces and stresses, and our own optimiser moves the atoms and the cell, with the stress corrected for the finite cutoff."}, "values": {"volume_Å3_per_atom": 36.08, "density_g_per_cm3": 7.72, "formation_energy_eV_per_atom": -0.357, "band_gap_eV": 0.0, "magnetic_order": "none"}, "structure": {"origin_choice": 2, "cell": {"a": 9.531}, "sites": [["Rb", "8a", 0.125, 0.125, 0.125], ["Bi", "16d", 0.5, 0.5, 0.5]], "relaxed_in": "vdW-DF-cx", "starting_structure": "a calculated one from the Materials Project", "before_relaxation": {"space_group": "Fd-3m", "origin_choice": 2, "cell": {"a": 9.603}, "sites": [["Rb", "8a", 0.125, 0.125, 0.125], ["Bi", "16d", 0.5, 0.5, 0.5]]}}, "notes_on_the_results": {"notes": ["Relaxed RbBi₂: space group Fd-3m, 6 atoms in the primitive cell, 36.08 Å³ per atom, 7.72 g/cm³", "Neighbours: Rb has 12 Bi at 3.95 Å and 4 Rb at 4.13 Å. Bi has 6 Bi at 3.37 Å and 6 Rb at 3.95 Å.", "Formation energy: −0.357 eV per atom, from bcc Rb (space group Im-3m) and rhombohedral Bi (space group R-3m).", "The final k-mesh (8×8×8) was chosen by PBEsol single points in another DFT code, our DFT code, as the coarsest of those tried that came within 3 meV per atom and 0.03 GPa of a run with 27,000 points. A metal's energy can swing from one mesh to the next, so the next finer ones needn't come as near.", "Magnetism: no moments survive from a start with parallel spins.", "Band gap (vdW-DF-cx): none, so it is a metal. The density of states at the Fermi level, averaged over about 0.1 eV, is 0.42 per eV per atom. It comes from the bands on a denser k-mesh, of about 3,000 points, which leaves it uncertain by about 5%."]}, "run_times": {"this_calculation": ["The learned potential PET-OMat, finite-difference Hessian to precondition DFT's relaxation, 2 runs (6 atoms): 9 to 10 s each on 4 vCPUs (AMD EPYC).", "Our DFT code, PBEsol single point, 5 runs (6 atoms): from 5 s (7×7×7 k-mesh) to 5.1 min (30×30×30 k-mesh) on 4 vCPUs (Intel Xeon), summing to 5.6 min."]}}